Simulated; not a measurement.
{"formula": "Rb3Ac3NpSe8", "space_group": "R-3m", "property": "refractive index and optical absorption", "method": {"name": "r²SCAN+rVV10 by independent particles, moved to HSE06's gap, without excitons, local fields, phonons or spin–orbit coupling", "program": "dft", "known_error": "We have no test on magnets, and in our tests on 54 other crystals with direct gaps over 1.2 eV, it missed the refractive index measured below the gap by 3% on average."}, "notes": ["In a magnet one shift for all transitions is crude, and those within an ion's own shell, which colour many such crystals, are missing. With Np, spin–orbit coupling could lower the edge by anything from almost nothing to about 1.2 eV, and no value from this spectrum is corrected for that. If p, d or f levels of Np form a band edge, spin–orbit coupling mixes them, which can brighten a weak or forbidden transition, though not one that parity forbids, and can shrink the spread between polarisations. r²SCAN+rVV10 misplaces the f levels of Np, so the transitions from or to them are unreliable.", "Spin–orbit coupling, which is left out, splits a partly filled f shell, and may change the gap and this spectrum markedly.", "The onsets share the error of HSE06's gap. We have no test on such magnets, and in our tests on four magnetic dioxides of actinides HSE06 missed the measured gap by 0.3 eV on average.", "The remaining notes are on the crystal's structure and ground state.", "A partly filled 5f shell has several states in r²SCAN, and a calculation can end in one that is up to 0.1 eV per atom above the lowest, with another gap and another ranking of the magnetic orders.", "The ground state's moments on neptunium are the spins alone, without the orbital moments that spin–orbit coupling brings. The real moments on neptunium, and their order, may be quite different, or they may vanish.", "r²SCAN puts the filled 5f levels of neptunium too high and the empty ones too low, so the real gap may be much wider than r²SCAN's.", "With spin–orbit coupling a gap in r²SCAN+rVV10 is usually too narrow, so it needn't be nearer the real one than the gap without.", "r²SCAN+rVV10 can choose the wrong magnetic order, or give one to a crystal that really has none."], "caution": "Some of these results are doubtful; see the notes after them.", "values": {"refractive_index_at_long_wavelengths": 2.11, "electronic_permittivity": 4.45, "refractive_index_at_589_nm": 2.22, "refractive_index_at_589_nm_by_polarisation": {"across c": 2.27, "along c": 2.09}, "birefringence_at_long_wavelengths": 0.139, "birefringence_at_589_nm": 0.182, "abbe_number": null, "onset_of_direct_absorption_at_1_per_μm_eV": 2.69, "onset_above_band_gap_eV": 0.16, "onset_of_direct_absorption_at_10_per_μm_eV": 4.01, "direct_absorption_at_589_nm_per_μm": 0, "efficiency_of_an_ideal_solar_cell_0.5_μm_thick_by_direct_absorption_percent": 6.7}, "structure": {"cell": {"a": 8.984, "c": 23.934}, "sites": [["Rb", "9d", 0.5, 0, 0.5], ["Ac", "9e", 0.5, 0, 0], ["Np", "3a", 0, 0, 0], ["Se", "6c", 0, 0, 0.2627], ["Se", "18h", 0.154, 0.846, 0.0656]], "relaxed_in": "r²SCAN+rVV10", "starting_structure": "a calculated one from the Alexandria database"}, "ground_state": {"method": "r²SCAN+rVV10", "program": "dft", "energy_above_hull_meV_per_atom": 36, "magnetic_order": "antiferromagnetic"}, "notes_on_the_results": {"notes": ["Every transition is moved up by 1.10 eV, which makes the least direct gap 2.58 eV, as in HSE06. The band gap in HSE06 is 2.53 eV, and without phonons nothing is absorbed between the two.", "The transition across r²SCAN+rVV10's least direct gap is forbidden or nearly so: its Kane energy 2|p|²/m is under 0.01 eV. The first transition at that point whose mean Kane energy is 1 eV or more lies 1.67 eV higher.", "Some polarisation reaches 1 per μm at 2.66 eV, and at 2.93 eV all of them do, a spread of 0.27 eV. By axis, it is first reached at 2.67 eV across c and 2.93 eV along c. In between, the strongest absorption falls back to 0.35 per μm, at 2.83 eV.", "Up to 10 eV, the mean ε₂, smoothed by 0.1 eV, has peaks of 0.95 at 3.2 eV, 5.2 at 5.2 eV and 6.9 at 7.8 eV.", "The mean index rises by 0.1051 from 656 to 486 nm, for an Abbe number of 11.6, which doesn't count, since the crystal absorbs at or near those wavelengths.", "Sunlight (AM1.5G) offers 5.8 mA/cm² above the band gap of 2.53 eV, of which a film 500 nm thick on a mirror, with no reflection at its front, absorbs 3.3 by direct transitions. With only the radiative loss of a perfect absorber with that gap, a film's efficiency would be 6.7%.", "The order of its spins splits polarisations that the given structure makes alike, so the spread of the onsets is unsure, and the birefringence may owe something to that order.", "The remaining notes are on the crystal's structure and ground state.", "The ground state's band edges weren't searched for again with spin–orbit coupling, so its gap with that may be too wide."]}, "run_times": {"this_property": ["HSE06 single point with band energies, 2 runs (30 atoms, 6 k-points, bands at 2 k-points, spin-polarised): 34 to 36 min each on 32 vCPUs (AMD EPYC).", "PBEsol+U single point, 2 runs (30 atoms, 4 k-points, spin-polarised): 74 s to 3.9 min each on 4 vCPUs (AMD EPYC).", "PBEsol+U single point (30 atoms, 4 k-points, spin-polarised): 2.5 min on 16 vCPUs (AMD EPYC).", "PBEsol+U search for the lowest filling of the orbitals (30 atoms, 4 k-points, spin-polarised, light settings): 1.9 min on 16 vCPUs (AMD EPYC).", "r²SCAN+rVV10 single point with independent-particle optics (30 atoms, 36 k-points, 283 empty bands, k·p interpolation between the k-points, spin-polarised): 40 min on 32 vCPUs (AMD EPYC).", "r²SCAN+rVV10 single point with independent-particle optics (30 atoms, 36 k-points, 1 k-point for the optics, 147 empty bands, spin-polarised): 5.2 min on 16 vCPUs (AMD EPYC).", "Together these used 61 vCPU-hours."]}}